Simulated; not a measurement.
{"formula": "NbZnGa2", "space_group": "P4/mmm", "property": "Bader charges", "method": {"name": "r²SCAN, with Bader's analysis of the density", "program": "our DFT code", "known_error": "In our tests on over 100 crystals, our DFT code's and VASP's mean charges of an element differed by 0.01 e in the median, and by about 0.3 e at most, in perchlorates, where our DFT code's match a calculation with all the electrons."}, "notes": ["A Bader charge is not an oxidation state: in a salt it's usually smaller, and in an alloy it also counts how the atoms share the space.", "Our own script averages the atoms' charges, and gives any maximum of the density on a bond between two like atoms of a non-metal or metalloid to those atoms.", "Electrons between the atoms, as in an electride, count as an atom's unless the density has a maximum there."], "structure": {"cell": {"a": 3.985, "c": 3.862}, "sites": [["Nb", "1a", 0, 0, 0], ["Zn", "1c", 0.5, 0.5, 0], ["Ga", "2e", 0, 0.5, 0.5]], "relaxed_in": "r²SCAN", "starting_structure": "a calculated one from the Alexandria database"}, "values": {"mean_charges_e": {"Nb": 0.73, "Zn": -0.14, "Ga": -0.29}, "mean_basin_volumes_Å3": {"Nb": 15.6, "Zn": 14.1, "Ga": 15.8}}, "ground_state": {"method": "r²SCAN", "program": "our DFT code", "energy_above_hull_meV_per_atom": 95, "magnetic_order": "none"}, "run_times": {"this_property": ["Our DFT code, r²SCAN single point with Bader charges (4 atoms, 3,528 k-points): 29 s on 4 vCPUs (Intel Xeon)."]}}